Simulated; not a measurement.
{"formula": "IrV3Te8", "space_group": "C2/m", "property": "band gap", "method": {"name": "HSE06, without phonons or spin–orbit coupling", "program": "dft", "known_error": "In our tests HSE06 left no gap in two magnets that are measured to have one of about 1 eV or more."}, "notes": ["The calculation keeps the crystal's symmetry, so it could miss a gap that needs orbitals or charges to order, or atoms to pair.", "The remaining notes are on the crystal's structure and ground state.", "r²SCAN+rVV10 can give a metal moments that are too large, or that the real one lacks, and can choose the wrong order."], "caution": "The crystal's structure or ground state is in some doubt; see the notes after the results.", "structure": {"cell": {"a": 12.324, "b": 7.448, "c": 14.155, "beta": 106.28}, "sites": [["Ir", "4i", 0.2249, 0, 0.2522], ["V", "4i", 0.2599, 0, 0.7504], ["V", "8j", 0.0176, 0.2196, 0.252], ["Te", "4i", 0.123, 0, 0.3945], ["Te", "4i", 0.1235, 0, 0.8768], ["Te", "4i", 0.3806, 0, 0.6256], ["Te", "4i", 0.3831, 0, 0.1516], ["Te", "8j", 0.1266, 0.2498, 0.1192], ["Te", "8j", 0.1327, 0.2595, 0.6367]], "relaxed_in": "r²SCAN+rVV10", "starting_structure": "a calculated one from the Alexandria database"}, "values": {"band_gap_eV": 0.0}, "ground_state": {"method": "r²SCAN+rVV10", "program": "dft", "energy_above_hull_meV_per_atom": 85, "band_gap_eV": 0.0, "band_gap_with_spin_orbit_eV": 0.0, "magnetic_order": "antiferromagnetic"}, "notes_on_the_results": {"notes": ["The remaining notes are on the crystal's structure and ground state.", "The crystal's relaxation began in space group R-3m with 12 atoms in the primitive cell, and didn't keep that symmetry.", "Against the structure on which the magnetic orders were first compared, the lowest one's relaxation strains the crystal by up to 3.3% and shifts atoms by up to 0.34 Å."]}, "run_times": {"this_property": ["HSE06 single point with band energies, 2 runs (48 atoms, 6 k-points, bands at 3 k-points, spin-polarised): 3.4 to 3.8 min each on 32 vCPUs (AMD EPYC).", "PBEsol+U single point, 7 runs (48 atoms, 4 k-points, spin-polarised): 30 to 61 s each on 4 vCPUs (AMD EPYC), summing to 5.8 min.", "PBEsol+U single point (48 atoms, 4 k-points, spin-polarised): 14 s on 16 vCPUs (AMD EPYC).", "PBEsol+U search for the lowest filling of the orbitals (48 atoms, 4 k-points, spin-polarised, light settings): 29 min on 16 vCPUs (AMD EPYC).", "Together these used 12 vCPU-hours."]}}